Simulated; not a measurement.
{"formula": "CsTlCuCl4", "space_group": "P2_1/m", "property": "relaxed structure and formation energy", "method": {"name": "r²SCAN+U+rVV10 (U = 3 eV on Cu)", "program": "our DFT code", "known_error": "On oxides, oxysalts and halides of mono- and divalent Cu in our tests, each left out of the fit of its elements' energies, it missed measured formation enthalpies by 0.02 eV per atom on average. Its competing phases and elements may have used any of our builds. Put on one zero, their energies agreed within 0.13 meV per atom in nine of ten, but about one magnetic run in fifty ended in another state."}, "notes": ["The values with spin–orbit coupling rest on a further run, with no atom moved and the spins started along c. All the others leave it out. In our tests on six compounds, our DFT code and VASP differed by 0.01 eV per atom on average in the coupling's effect on the formation energy.", "The hull is built from a list of measured and predicted phases of these elements, in the same method. Most of those were relaxed by a learned potential and then loosely by DFT, which in a few left the potential's cell as it was.", "The energies of the metals with a U, and of O₂, F₂ and Cl₂, each have a shift that is fitted to measured formation enthalpies.", "A label such as Cl1 counts that element's sites, in the structure's order.", "The formation energy is relative to bcc Cs, hcp Tl, Cu's fitted energy and Cl₂'s fitted energy.", "Our list of phases has no other structure of this formula, so none was compared.", "Its gap is called direct or indirect in the zone of the magnetic cell, which is twice as large as the crystal's primitive cell and folds its bands.", "In our tests on five chlorides and bromides, the gap in r²SCAN with a U was up to 1.5 eV too narrow.", "r²SCAN+U+rVV10 can choose the wrong magnetic order, or give one to a crystal that really has none.", "Where Cu is beyond divalent, the gap and the moments can be false: r²SCAN with a U gave both to LaCuO₃, whose films are paramagnetic metals (Wang et al., arXiv:2504.07369, 2025)."], "caution": "Some of these results are doubtful; see the notes after them.", "values": {"formation_energy_eV_per_atom": -1.314, "energy_above_hull_meV_per_atom": 37, "band_gap_eV": 0.88, "gap_is_direct": false, "least_direct_gap_eV": 0.89, "density_g_per_cm3": 4.43, "volume_Å3_per_atom": 29.08, "magnetic_order": "antiferromagnetic", "kind_of_order_is_decided_in_this_method": true, "net_moment_μB_per_formula_unit": 0.0, "formation_energy_with_spin_orbit_eV_per_atom": -1.288, "band_gap_with_spin_orbit_eV": 0.87, "dimensions_of_bonding": 3, "is_polar": false, "nearest_neighbours_Å": {"Cu–Cl": 2.22, "Tl–Cl": 3.08, "Cs–Cl": 3.43}, "neighbours": {"Cs": "11 Cl at 3.43 to 3.91 Å and 1 Cu at 3.82 Å", "Tl": "7 Cl at 3.08 to 3.50 Å and 2 Cu at 3.37 and 3.50 Å [2 more Cl at 3.72 Å]", "Cu": "4 Cl (1 at 2.22 and 3 at 2.25 Å) and 1 Tl at 3.37 Å [CuCl₄, with angles of 100, 101, 120 and 138°]", "Cl1": "1 Cu at 2.25 Å, 2 Tl at 3.08 and 3.16 Å and 1 Cs at 3.43 Å", "Cl2": "1 Cu at 2.22 Å, 1 Tl at 3.44 Å and 4 Cs (1 at 3.62, 1 at 3.63 and 2 at 3.66 Å)", "Cl3": "1 Cu at 2.25 Å, 2 Tl at 3.12 and 3.50 Å and 3 Cs (1 at 3.64, 1 at 3.68 and 1 at 3.91 Å)"}, "lowest_mixture_of_other_formulas": [{"formula": "CsCuCl3", "space_group": "P6_122", "share_of_atoms": 0.714, "formation_energy_eV_per_atom": -1.427, "structure_is_from": "the Materials Project"}, {"formula": "TlCl", "space_group": "Pm-3m", "share_of_atoms": 0.286, "formation_energy_eV_per_atom": -1.158, "structure_is_from": "the Materials Project"}], "energy_above_that_mixture_meV_per_atom": 37}, "structure": {"cell": {"a": 6.093, "b": 7.271, "c": 9.347, "beta": 100.46}, "sites": [["Cs", "2e", 0.248, 0.25, 0.4111], ["Tl", "2e", 0.6723, 0.25, 0.9671], ["Cu", "2e", 0.1129, 0.25, 0.7949], ["Cl", "2e", 0.1996, 0.25, 0.0397], ["Cl", "2e", 0.8063, 0.25, 0.625], ["Cl", "4f", 0.2682, 0.5182, 0.7473]], "relaxed_in": "r²SCAN+U+rVV10 (U = 3 eV on Cu)", "before_relaxation": {"source": "a calculated one from the Alexandria database", "space_group": "P2_1/m", "cell": {"a": 6.391, "b": 7.635, "c": 9.678, "beta": 103.05}, "sites": [["Cs", "2e", 0.2309, 0.25, 0.4153], ["Tl", "2e", 0.6781, 0.25, 0.9748], ["Cu", "2e", 0.1067, 0.25, 0.7961], ["Cl", "2e", 0.2091, 0.25, 0.0359], ["Cl", "2e", 0.7996, 0.25, 0.6289], ["Cl", "4f", 0.2422, 0.5131, 0.7518]]}}, "notes_on_the_results": {"notes": ["DFT reaches this structure both by itself and after a learned potential has taken the relaxation's first steps. No distortion of lower symmetry was looked for, except any that an order of spins or orbitals brings, so the crystal may be unstable against one.", "Through its 7 Cl, Tl shares a face with 1 Cu, edges with 2 Tl and 1 Cu, and corners with 2 Tl and 2 Cu. Through its 4 Cl, Cu shares a face with 1 Tl, an edge with 1 Tl, and corners with 2 Tl. That count leaves out Cs.", "Occupations of the d shells' natural orbitals, out of 1 for each spin, with U = 3 eV on Cu: Cu, majority 1.00 × 4, 0.99 and minority 1.00 × 3, 0.99, 0.44.", "The electrons with a U may settle in several states, and this is the lowest that a search found in this cell."]}, "run_times": {"relaxation_and_ground_state": ["The learned potential PET-MAD, first guess at the structure, which DFT may not use (14 atoms): 14 s on 4 vCPUs (AMD EPYC).", "Our DFT code, r²SCAN+U+rVV10 single point, 5 runs (14 atoms): from 14 s to 26 s (both of those: 24 k-points, spin-polarised) on 4 vCPUs, summing to 1.7 min.", "Our DFT code, r²SCAN+U+rVV10 single point, 18 runs (spin-polarised): from 7 s (14 atoms, 60 k-points, light settings) to 28 s (28 atoms, 24 k-points, light settings) on 16 vCPUs, summing to 4.2 min.", "Our DFT code, r²SCAN+U+rVV10 search for the lowest filling of the orbitals, 2 runs (14 atoms, 6 k-points, spin-polarised, light settings): 46 s to 2.5 min each on 4 vCPUs (Intel Xeon).", "Our DFT code, r²SCAN+U+rVV10 search for the lowest filling of the orbitals (28 atoms, 5 k-points, spin-polarised, light settings): 15 s on 16 vCPUs (Intel Xeon).", "Our DFT code, r²SCAN+U+rVV10 relaxation, 6 runs (spin-polarised): from 10 s (14 atoms, 24 k-points, 2 steps) to 51 s (28 atoms, 48 k-points, 2 steps) on 16 vCPUs, summing to 2.3 min.", "Our DFT code, r²SCAN+U+rVV10 single point with band energies, 3 runs (28 atoms, spin-polarised): from 24 s (18 k-points, bands at 14 k-points) to 2.2 min (48 k-points, bands at 125 k-points) on 16 vCPUs (Intel Xeon), summing to 4.1 min.", "Our DFT code, r²SCAN+U+rVV10+SOC single point with band energies (28 atoms, 18 k-points, bands at 14 k-points): 1.9 min on 16 vCPUs (Intel Xeon).", "Together these used 3.8 vCPU-hours."]}}